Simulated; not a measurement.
{"formula": "Ca2PdCuSb2", "space_group": "P-6m2", "property": "orbital make-up of the electronic states", "method": {"name": "r²SCAN, with Löwdin's projections of the states", "program": "our DFT code", "known_error": "In our tests on 61 crystals, our DFT code and VASP agreed within 0.05 eV on a centre and 1 point on a share nine times in ten, but another choice of orbitals often changes a share by 10 to 60% of itself, and typically moves a centre by 0.1 eV, or by 0.3 for an early metal's d and 0.7 for a metal's p."}, "notes": ["Our DFT code projects the states on free atoms' orbitals, made orthogonal by Löwdin's method, and our own script averages over energy, so counts and shares are approximate.", "A shell's centre is the mean energy of the middle 80% of its filled states, over all its element's atoms, and its marks are the means around their 10% and 90% points. Its count includes its share of the bonds, so a formally empty shell has one too.", "Energies are from the Fermi level, and states are counted down to −12 eV, or −17 for Sb 5s and Sb 5p. A shell may have gaps between its marks, so its centre is a mean and needn't be a level. Weight in a distant band can pull a mark far out, and the centre too.", "Densities of states are of both spins, and are converged to about 5%, except beside narrow peaks and in dips. Those at the Fermi level are averaged over about 0.1 eV, so beside a steep edge they take in its tail.", "The rest of the states lies in shells that aren't named, such as most elements' outer s, or in no orbital, as between the atoms. Most metals' empty p shells aren't projected on, so their neighbours' counts and shares take in part of that weight.", "The empty d shell of Ca is projected on for the shares, and not for the counts.", "The d shell of Ca is wide enough to take in part of the neighbours' states, so its weight at the Fermi level can be too high.", "These states are calculated without spin–orbit coupling, which would split Sb 5p."], "values": {"filled_shells": {"Pd 4d": {"electrons_per_atom": 9.5, "centre_eV": -2.72, "lower_mark_eV": -4.1, "upper_mark_eV": -1.2}, "Cu 3d": {"electrons_per_atom": 9.8, "centre_eV": -2.82, "lower_mark_eV": -3.6, "upper_mark_eV": -2.0}, "Sb 5s": {"electrons_per_atom": 1.7, "centre_eV": -9.41, "lower_mark_eV": -9.9, "upper_mark_eV": -5.8}, "Sb 5p": {"electrons_per_atom": 4.4, "centre_eV": -2.4, "lower_mark_eV": -4.5, "upper_mark_eV": -0.4}}, "states_at_the_fermi_level_per_eV_per_atom": 0.28, "mean_states_per_eV_per_atom_in_ranges_from_the_fermi_level": {"−1.5 to 0 eV": 0.66, "−0.3 to 0 eV": 0.78, "0 to 0.3 eV": 0.19, "0 to 1.5 eV": 0.18}, "shares_at_the_fermi_level_percent": {"Sb 5p": 50, "Pd 4d": 20, "Ca 3d": 17, "Cu 3d": 6, "Sb 5s": 1, "the rest": 7}, "states_at_the_fermi_level_per_eV_per_atom_of_its_element": {"Ca 3d": 0.14, "Pd 4d": 0.33, "Cu 3d": 0.099, "Sb 5s": 0.011, "Sb 5p": 0.42}}, "structure": {"cell": {"a": 4.446, "c": 8.506}, "sites": [["Ca", "2g", 0, 0, 0.2489], ["Pd", "1c", "1/3", "2/3", 0], ["Cu", "1f", "2/3", "1/3", 0.5], ["Sb", "1d", "1/3", "2/3", 0.5], ["Sb", "1e", "2/3", "1/3", 0]], "relaxed_in": "r²SCAN", "starting_structure": "a calculated one from the Open Quantum Materials Database"}, "ground_state": {"method": "r²SCAN", "program": "our DFT code", "energy_above_hull_meV_per_atom": 29, "magnetic_order": "none"}, "notes_on_the_results": {"notes": ["Within 1.5 eV of the Fermi level the density of states, per eV and atom and averaged over about 0.1 eV, is highest (1.09) at −0.25 eV. It stays above half of that from −0.42 to −0.12 eV. Within 1.5 eV of the Fermi level it is lowest (0.074) at +1.00 eV."]}, "run_times": {"this_property": ["Our DFT code, r²SCAN single point with density of states, 2 runs (6 atoms, 324 k-points, 2,312-point k-mesh for the density of states): 52 to 54 s each on 4 vCPUs (AMD EPYC).", "Of these, the runs added for the analysis of the shells (methods run: r²SCAN) used 3.5 vCPU-minutes.", "Of these, the runs added for the analysis of the Fermi level (methods run: r²SCAN) used 3.6 vCPU-minutes.", "A calculation may also rest on runs that weren't added for it."]}}